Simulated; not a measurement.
{"formula": "KCu(HSeO3)2Br", "space_group": "P2/c", "property": "effective masses", "method": {"name": "r²SCAN without spin–orbit coupling or phonons, as the bare bands' conductivity masses, averaged over each edge's carriers at 300 K", "program": "The DFT code and BoltzTraP2 26.3.1"}, "notes": ["A carrier's mass is the harmonic mean over directions.", "The distance to the next band is the least at one k-point, among the states within 0.1 eV of the edge.", "The moments are held in their order, which a real crystal may have lost at 300 K. Another order, even of nearly the same energy, can halve or double a heavy mass.", "Values are capped at 50 mₑ. A heavier mass is only rough, and the interpolation's noise can make it far too light.", "Coordinates of k are in the reciprocal axes of the conventional cell.", "The remaining notes are on the crystal's structure and ground state.", "r²SCAN can choose the wrong magnetic order, or give one to a crystal that really has none."], "caution": "Some of these results are doubtful; see the notes after them.", "structure": {"cell": {"a": 6.284, "b": 6.051, "c": 10.498, "beta": 101.03}, "sites": [["K", "2e", 0, 0.1641, 0.25], ["Cu", "2f", 0.5, 0.4935, 0.25], ["H", "4g", 0.071, 0.3372, 0.594], ["Se", "4g", 0.2974, 0.3098, 0.98], ["Br", "2f", 0.5, 0.9565, 0.25], ["O", "4g", 0.0352, 0.2119, 0.9161], ["O", "4g", 0.2393, 0.4481, 0.1118], ["O", "4g", 0.3147, 0.4712, 0.3802]], "relaxed_in": "r²SCAN", "starting_structure": "a calculated one from the Open Quantum Materials Database"}, "values": {"electron_mass_mₑ": 19, "electron_masses_by_direction_mₑ": {"at 13° from [10−1]": 11, "at 16° from [101]": 15, "along b": "over 50"}, "electron_density_of_states_mass_mₑ": 11, "effective_density_of_conduction_states_at_300_K_per_cm3": 9.7e+20, "conduction_bottom_at": "zone-boundary point k = (0.5, 0.5, −0.5)", "distance_to_the_next_conduction_band_of_its_spin_eV": 2.61, "hole_mass_mₑ": 1.9, "hole_masses_by_direction_mₑ": {"along b": 0.63, "at 3° from a": "over 50", "at 3° from the normal to the ab plane": "over 50"}, "hole_density_of_states_mass_mₑ": 5.8, "effective_density_of_valence_states_at_300_K_per_cm3": 3.5e+20, "valence_top_at": "zone-boundary point k = (0.5, 0.5, 0)", "distance_to_the_next_valence_band_of_its_spin_eV": 0.34}, "ground_state": {"method": "r²SCAN", "program": "dft", "energy_above_hull_meV_per_atom": 0, "magnetic_order": "antiferromagnetic"}, "notes_on_the_results": {"notes": ["Electrons, whose edge lies at the zone-boundary point k = (0.5, 0.5, −0.5): 11.0 mₑ at 13° from [10−1], 14.8 at 16° from [101] and 370 along b, with a harmonic mean of 18.6. Their density-of-states mass, with all bands and valleys, is 11.4 mₑ. At the edge's own wavevector, the next band of its spin lies 3.16 eV higher. Among the states within 0.1 eV of the edge, that vertical distance falls to about 2.61 eV.", "The valence band comes within 0.02 eV of its top at the zone-boundary point k = (0.5, 0.5, −0.5) too.", "Holes, whose edge lies at the zone-boundary point k = (0.5, 0.5, 0): 0.63 mₑ along b, 87 at 3° from a and 620 at 3° from the normal to the ab plane, with a harmonic mean of 1.86. Their band comes within 0.02 eV of that edge at the zone-boundary point k = (0.5, 0.5, −0.5), where the gap counts as direct. Their density-of-states mass, with all bands and valleys, is 5.79 mₑ. At the edge's own wavevector, the next band of its spin lies 0.41 eV lower. Among the states within 0.1 eV of the edge, that vertical distance falls to about 0.34 eV.", "HSE06 puts the valence top at zone-boundary point k = (0.5, 0, 0), so the holes' masses may differ from these.", "The gap of these bands, 1.15 eV, is well under HSE06's, 3.34, but HSE06 can overstate the gaps of such compounds, so either may be the nearer.", "The remaining notes are on the crystal's structure and ground state.", "Without a U, the gap in r²SCAN of a compound with moments on an open d shell can be several times too narrow."], "on_the_method": {"known_error": "We have no test on magnets or on bands as narrow as its electrons', whose masses depend strongly on the functional, and whose real carriers often hop as small polarons."}}, "run_times": {"this_property": ["r²SCAN single point with band energies, 5 runs (26 atoms, 90 k-points, spin-polarised): from 46 s (bands at 45 k-points) to 4.2 min (bands at 320 k-points) on 16 vCPUs (Intel Xeon), summing to 15 min.", "BoltzTraP2, band interpolation and Boltzmann transport (26 atoms, 6 bands, 458 irreducible k-points): 4 s on 4 vCPUs (AMD EPYC).", "Together these used 3.9 vCPU-hours."]}}